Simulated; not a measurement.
{"material": "amorphous SiO₂/largely crystalline HfO₂ with an oxide layer of 75% W and 25% Lu", "family": "dipole layers between amorphous silica and largely crystalline hafnia", "design": {"dopant": "Lu", "codopant": "W", "share": 75}, "added_cations_1e14_per_cm2": {"Lu": 1.81, "W": 5.44}, "method": "Learned potentials made this structure. NEP89 quenched the two films, and PET-MAD relaxed them, and then, with every mass set to 25 u, melted the middle of the stack at 5000 K, held it at 3200 K for 4.5 ps, cooled it to 1400 K in 9 ps and then to 100 K, and relaxed it. r²SCAN at 500 eV (PAW, Γ point, dipole correction) then relaxed it for up to 12 steps, towards 0.12 eV/Å. Atoms tagged 0 stayed where the potentials put them, and those tagged 2 moved as one body. The undoped stacks' and crystalline oxides' values were calculated beforehand in the DFT code, with the same PAW files. A threshold shift is the vacuum step of a blank, which is the same stack with a layer of HfO₂, less this stack's.", "check_against_measurements": "This method missed its check: for six elements, differences between mean shifts were 0.32 V off, where 0.25 was allowed and predicting no change gives 0.44. That supports a large change's direction, and not its size. The other quantities are unchecked. No measured shift was compared for Lu. No measured shift was compared for W.", "limits": "There is no silicon channel, gate metal or fixed charge, and the layer was put at the interface by hand. The potentials have no explicit long-range electrostatics. PET-MAD's energies favour large dipoles more than r²SCAN's do, so it probably exaggerates differences between layers. The slab's free faces can set its gap. The melt's height is fixed by an assumed volume for each oxide, which the added thickness mostly repeats.", "note": "This is one small glass. Its step scatters from glass to glass by 0.6 to 1.2 V, depending on the layer, so only the mean of many is a prediction. A state's shares are as the DFT code divides it among the atoms, and another division would give other shares.", "zero_of_the_shifts": "The blank only adds HfO₂ to HfO₂, which should shift nothing, yet its vacuum step lies 0.26 ± 0.05 V from that of the stack with no layer, for an unknown cause. So the zero of these shifts is unsure by about that much, and those from the blank were mostly more negative than the measured ones. This layer's mean shift is negative from the blank and positive from the stack with no layer, so the calculation doesn't show which way it moves a threshold.", "threshold_shift_of_all_cells_V": {"mean": -0.038, "standard_error": 0.074, "cells": 126, "mean_from_the_stack_with_no_layer": 0.243}, "r2SCAN": {"vacuum_step_hafnia_less_silica_eV": -1.05, "slab_gap_eV": 2.763, "highest_filled_state_shares": {"O": 0.95, "Si": 0.0, "Hf": 0.05, "Lu": 0.0, "W": 0.0}, "lowest_empty_state_shares": {"O": 0.39, "Si": 0.0, "Hf": 0.02, "Lu": 0.0, "W": 0.58}, "threshold_shift_V": -0.289, "largest_force_left_eV_per_angstrom": 0.122, "dopants": {"Lu": {"effective_coordination_number": 5.18, "oxygen_bond_angstrom": 2.172, "share_of_its_oxygens_on_Si": 0.18, "share_of_its_oxygens_on_Hf": 0.45}, "W": {"effective_coordination_number": 4.32, "oxygen_bond_angstrom": 1.819, "share_of_its_oxygens_on_Si": 0.17, "share_of_its_oxygens_on_Hf": 0.38}}, "Si_O_Si_bridges": 45, "oxygens_on_one_Si": 6, "O_O_bonds": 0}, "structure_from_the_learned_potentials": {"cell_angstrom": [10.5, 10.5, 31.0], "elements": "O Si O O O O Si O O O Si O O O Si O O Si O Si O Si O O O Si O Si Si O Si Si O O O O Si O O O O O Si O O O O O Si Si Si Si O O O O O O O O Si O O Si Si Si O O Si O Si O Hf O O O Hf Hf Hf O O O Hf Hf O O O Hf Hf O O Hf O O O O Hf O O Hf Hf Hf O O O O O O Hf O Hf O O O O O Hf O Hf Hf O Hf O Hf O O O O O O Hf O Hf O O O O O Hf Hf O O O O O Lu Lu O O O O O O W O W O O O O W O O O W O O O O W O O W", "tags": "10101111011001011011101010001011110111000010000100101010010000010110110022222221112212211212111112211222112221112121212121212121221122121211121111111111111111111111111111111", "positions_angstrom": [[5.004, 1.091, 13.186], [9.276, 6.598, 9.135], [2.522, 0.091, 11.37], [2.996, 5.014, 5.418], [7.115, 1.96, 11.776], [8.342, 8.155, 12.565], [0.132, 5.303, 13.707], [10.417, 9.73, 11.876], [1.563, 6.036, 7.149], [8.778, 6.286, 10.642], [0.983, 0.432, 11.714], [9.256, 2.443, 7.702], [2.486, 1.594, 9.142], [8.529, 10.462, 13.569], [8.118, 1.306, 7.591], [7.848, 10.148, 10.939], [4.109, 5.872, 12.614], [5.619, 5.34, 8.689], [5.266, 0.751, 10.463], [3.989, 10.261, 10.726], [8.764, 5.859, 18.386], [3.418, 9.474, 7.672], [2.719, 3.723, 13.579], [8.483, 7.932, 8.616], [5.916, 9.228, 14.166], [4.455, 5.193, 6.12], [5.246, 6.572, 5.758], [1.819, 4.564, 6.485], [4.814, 9.972, 13.351], [4.248, 5.209, 7.778], [1.497, 2.986, 12.792], [1.337, 2.458, 9.914], [1.451, 5.975, 13.0], [6.6, 2.694, 14.484], [0.328, 7.123, 9.081], [6.766, 6.013, 12.34], [8.797, 9.722, 12.197], [1.905, 3.223, 11.227], [0.644, 3.569, 8.989], [4.739, 2.2, 7.835], [10.146, 8.079, 6.707], [4.772, 8.794, 7.096], [8.265, 6.582, 12.146], [6.522, 4.073, 8.169], [7.016, 1.912, 6.557], [3.622, 9.763, 9.274], [6.17, 6.789, 8.216], [4.591, 9.286, 11.888], [5.922, 2.996, 7.078], [5.887, 7.631, 6.843], [6.891, 0.914, 10.529], [8.675, 8.676, 7.191], [1.18, 1.408, 13.034], [8.685, 10.321, 7.24], [0.329, 1.331, 10.506], [0.257, 4.085, 6.382], [2.465, 3.141, 7.006], [9.226, 5.904, 13.254], [2.119, 8.528, 7.525], [7.323, 1.287, 9.006], [10.026, 3.853, 7.835], [3.101, 0.407, 6.939], [5.366, 3.873, 5.818], [5.42, 5.213, 11.896], [0.922, 7.451, 7.588], [6.061, 2.328, 12.978], [5.393, 3.692, 12.415], [9.201, 5.213, 8.236], [2.884, 5.367, 13.537], [5.34, 5.291, 10.272], [3.167, 1.871, 7.687], [7.318, 8.254, 6.353], [9.671, 2.408, 24.053], [8.316, 9.412, 25.513], [3.065, 5.908, 25.523], [8.315, 5.907, 25.515], [9.683, 5.907, 24.046], [7.014, 4.155, 25.152], [9.683, 9.409, 24.044], [9.391, 5.967, 21.819], [1.612, 5.699, 21.215], [4.187, 9.355, 21.814], [1.769, 7.657, 25.153], [7.02, 7.658, 25.144], [1.365, 7.737, 19.835], [8.257, 0.672, 23.563], [5.866, 2.41, 25.581], [0.189, 2.404, 20.464], [8.024, 7.67, 21.496], [3.007, 4.15, 23.572], [2.234, 0.72, 16.45], [1.761, 0.66, 25.16], [4.205, 4.341, 19.949], [6.662, 7.627, 20.011], [6.878, 5.881, 21.846], [1.62, 0.674, 19.691], [1.694, 1.929, 18.018], [0.613, 2.408, 25.582], [5.536, 4.156, 23.768], [5.444, 9.305, 20.105], [2.853, 4.07, 21.394], [4.431, 5.908, 24.05], [0.287, 4.155, 23.77], [5.875, 5.913, 25.573], [5.109, 7.332, 15.797], [6.807, 4.393, 19.8], [3.02, 7.66, 23.569], [5.535, 0.662, 23.768], [4.419, 2.409, 24.06], [1.64, 2.348, 21.813], [2.986, 0.662, 21.397], [9.393, 7.788, 20.014], [5.876, 9.406, 25.574], [3.332, 9.774, 14.128], [5.546, 7.66, 23.756], [5.802, 0.756, 16.143], [7.014, 0.661, 25.152], [4.179, 2.408, 21.836], [4.43, 9.41, 24.052], [0.233, 9.378, 20.269], [3.057, 2.411, 25.541], [2.744, 7.598, 21.372], [8.258, 4.149, 23.564], [8.074, 4.185, 21.399], [0.624, 5.912, 25.577], [1.826, 3.296, 19.465], [3.065, 9.411, 25.524], [4.106, 5.941, 21.931], [0.287, 0.662, 23.769], [3.006, 0.672, 23.574], [5.515, 5.912, 20.343], [2.77, 8.431, 16.754], [1.762, 4.155, 25.159], [8.308, 2.41, 25.532], [9.529, 0.741, 20.165], [0.298, 7.659, 23.76], [10.264, 1.854, 18.047], [8.271, 7.66, 23.559], [8.016, 0.64, 21.523], [0.008, 6.093, 19.926], [6.837, 9.527, 21.633], [0.623, 9.405, 25.576], [4.126, 7.594, 19.863], [0.743, 5.669, 17.964], [8.299, 10.243, 16.584], [7.772, 9.06, 14.885], [5.434, 2.639, 19.77], [7.906, 7.175, 16.069], [6.969, 2.291, 21.224], [5.204, 8.982, 17.99], [5.799, 6.241, 18.068], [9.712, 4.12, 20.108], [2.941, 5.81, 15.094], [7.47, 5.923, 17.238], [7.744, 2.074, 17.554], [8.794, 0.425, 18.125], [9.428, 9.402, 21.932], [9.355, 2.439, 22.01], [0.136, 3.744, 13.262], [5.107, 2.97, 17.457], [2.232, 9.669, 15.563], [10.13, 9.707, 18.264], [2.021, 3.526, 16.679], [0.648, 9.246, 15.076], [4.439, 7.493, 17.342], [7.301, 4.404, 16.376], [4.448, 0.624, 19.887], [0.369, 5.447, 15.328], [3.215, 6.031, 17.568], [1.803, 5.267, 16.594], [1.717, 9.463, 21.651], [7.387, 10.49, 19.238], [6.38, 2.353, 16.371]]}, "structure_after_r2SCAN": {"cell_angstrom": [10.5, 10.5, 31.0], "elements": "O Si O O O O Si O O O Si O O O Si O O Si O Si O Si O O O Si O Si Si O Si Si O O O O Si O O O O O Si O O O O O Si Si Si Si O O O O O O O O Si O O Si Si Si O O Si O Si O Hf O O O Hf Hf Hf O O O Hf Hf O O O Hf Hf O O Hf O O O O Hf O O Hf Hf Hf O O O O O O Hf O Hf O O O O O Hf O Hf Hf O Hf O Hf O O O O O O Hf O Hf O O O O O Hf Hf O O O O O Lu Lu O O O O O O W O W O O O O W O O O W O O O O W O O W", "tags": "10101111011001011011101010001011110111000010000100101010010000010110110022222221112212211212111112211222112221112121212121212121221122121211121111111111111111111111111111111", "positions_angstrom": [[5.126, 1.076, 13.21], [9.276, 6.598, 9.135], [2.533, 0.122, 11.374], [2.996, 5.014, 5.418], [7.154, 2.024, 11.716], [8.362, 8.136, 12.433], [0.2, 5.335, 13.699], [10.423, 9.785, 11.942], [1.563, 6.036, 7.149], [8.808, 6.229, 10.632], [0.998, 0.47, 11.75], [9.256, 2.443, 7.702], [2.486, 1.594, 9.142], [8.51, 10.404, 13.629], [8.118, 1.306, 7.591], [7.853, 10.187, 10.985], [4.156, 5.918, 12.538], [5.619, 5.34, 8.689], [5.269, 0.786, 10.466], [3.99, 10.291, 10.712], [9.093, 5.896, 18.259], [3.418, 9.474, 7.672], [2.747, 3.816, 13.573], [8.483, 7.932, 8.616], [5.894, 9.121, 14.107], [4.455, 5.193, 6.12], [5.246, 6.572, 5.758], [1.819, 4.564, 6.485], [4.861, 9.954, 13.303], [4.248, 5.209, 7.778], [1.55, 3.04, 12.779], [1.354, 2.475, 9.922], [1.485, 6.034, 12.95], [6.766, 2.78, 14.372], [0.328, 7.123, 9.081], [6.831, 5.939, 12.34], [8.795, 9.701, 12.237], [1.965, 3.247, 11.211], [0.644, 3.569, 8.989], [4.739, 2.2, 7.835], [10.146, 8.079, 6.707], [4.772, 8.794, 7.096], [8.312, 6.561, 12.142], [6.522, 4.073, 8.169], [7.016, 1.912, 6.557], [3.622, 9.763, 9.274], [6.17, 6.789, 8.216], [4.608, 9.298, 11.839], [5.922, 2.996, 7.078], [5.887, 7.631, 6.843], [6.902, 0.927, 10.527], [8.675, 8.676, 7.191], [1.244, 1.464, 13.047], [8.685, 10.321, 7.24], [0.344, 1.37, 10.541], [0.257, 4.085, 6.382], [2.465, 3.141, 7.006], [9.289, 5.949, 13.283], [2.119, 8.528, 7.525], [7.323, 1.287, 9.006], [10.026, 3.853, 7.835], [3.101, 0.407, 6.939], [5.366, 3.873, 5.818], [5.463, 5.204, 11.883], [0.922, 7.451, 7.588], [6.118, 2.352, 12.931], [5.361, 3.679, 12.396], [9.201, 5.213, 8.236], [2.929, 5.457, 13.466], [5.365, 5.284, 10.264], [3.167, 1.871, 7.687], [7.318, 8.254, 6.353], [10.171, 2.443, 23.977], [8.816, 9.447, 25.437], [3.566, 5.943, 25.447], [8.816, 5.942, 25.439], [10.184, 5.942, 23.97], [7.514, 4.19, 25.076], [10.184, 9.444, 23.968], [9.895, 6.021, 21.752], [2.115, 5.747, 21.182], [4.698, 9.34, 21.718], [2.269, 7.692, 25.077], [7.521, 7.693, 25.068], [1.88, 7.764, 19.779], [8.758, 0.707, 23.487], [6.366, 2.445, 25.505], [0.699, 2.459, 20.389], [8.522, 7.715, 21.412], [3.508, 4.185, 23.496], [2.477, 0.783, 16.37], [2.261, 0.695, 25.084], [4.725, 4.348, 19.877], [7.15, 7.658, 19.928], [7.391, 5.917, 21.758], [2.179, 0.768, 19.642], [2.255, 2.027, 17.989], [1.114, 2.443, 25.506], [6.037, 4.19, 23.692], [5.934, 9.329, 20.011], [3.353, 4.11, 21.312], [4.932, 5.943, 23.974], [0.788, 4.19, 23.694], [6.376, 5.948, 25.497], [5.404, 7.267, 15.811], [7.312, 4.385, 19.736], [3.52, 7.695, 23.493], [6.036, 0.697, 23.692], [4.919, 2.444, 23.984], [2.152, 2.393, 21.747], [3.48, 0.698, 21.332], [9.897, 7.826, 19.924], [6.377, 9.441, 25.498], [3.378, 9.797, 14.083], [6.046, 7.694, 23.68], [6.668, 0.646, 15.91], [7.514, 0.696, 25.076], [4.688, 2.44, 21.756], [4.931, 9.445, 23.976], [0.75, 9.406, 20.199], [3.557, 2.446, 25.465], [3.26, 7.632, 21.301], [8.758, 4.184, 23.488], [8.578, 4.218, 21.335], [1.124, 5.946, 25.501], [2.342, 3.413, 19.43], [3.565, 9.446, 25.448], [4.618, 5.991, 21.839], [0.788, 0.697, 23.693], [3.506, 0.707, 23.498], [6.028, 5.92, 20.26], [3.164, 8.533, 16.821], [2.263, 4.19, 25.083], [8.808, 2.445, 25.456], [10.074, 0.763, 20.115], [0.798, 7.694, 23.684], [10.834, 2.001, 18.1], [8.771, 7.695, 23.483], [8.532, 0.684, 21.449], [0.52, 6.132, 19.904], [7.345, 9.578, 21.505], [1.124, 9.44, 25.5], [4.6, 7.606, 19.716], [1.069, 5.769, 17.9], [8.859, 10.095, 16.708], [7.655, 9.261, 15.124], [5.944, 2.62, 19.788], [8.146, 7.23, 15.985], [7.475, 2.343, 21.25], [5.704, 8.995, 17.888], [6.173, 6.217, 18.028], [10.208, 4.179, 20.045], [3.078, 6.005, 14.991], [7.802, 5.927, 17.123], [8.524, 2.091, 17.133], [9.386, 0.532, 18.078], [9.924, 9.436, 21.856], [9.874, 2.476, 21.929], [0.174, 3.79, 13.201], [5.732, 2.654, 17.447], [2.432, 9.666, 15.614], [10.79, 9.857, 18.217], [2.425, 3.612, 16.61], [0.85, 9.174, 15.222], [4.78, 7.516, 17.366], [7.634, 4.381, 16.255], [4.942, 0.634, 19.824], [0.558, 5.386, 15.308], [3.543, 6.043, 17.471], [2.081, 5.337, 16.51], [2.226, 9.506, 21.582], [7.9, 10.758, 19.168], [6.968, 2.339, 16.217]]}, "run_times": ["melt and quench of 2 cells with the learned potential PET-MAD, 64 runs (173 atoms): 2,756 to 6,761 s each on 4 vCPUs (AMD EPYC, Intel Xeon).", "r²SCAN relaxation, 127 runs (173 atoms): 136 to 1,190 s each on 16 vCPUs (AMD EPYC, Intel Xeon).", "HSE06 single point, 4 runs (173 atoms): 491 to 932 s each on 16 vCPUs (AMD EPYC, Intel Xeon)."]}